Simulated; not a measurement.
{"title": "A matched pair for the selective deposition of HfO₂: Hf(NMe₂)₄, with AcOH as the inhibitor, on W(110) and on Si₃N₄", "precursor": "Hf(NMe₂)₄ [tetrakis(dimethylamido)hafnium]", "inhibitor": "AcOH [acetic acid]", "co-reactant": "H₂O [water]", "series": ["Selective deposition: each precursor, after AcOH [acetic acid], on two surfaces. The first is bare W(110), and the second is amorphous Si₃N₄ with 4.3 NH₂ and 4.3 NH per nm²", "Selective deposition: Hf(NMe₂)₄ [tetrakis(dimethylamido)hafnium], after each inhibitor, on two surfaces. The first is bare W(110), and the second is amorphous Si₃N₄ with 4.3 NH₂ and 4.3 NH per nm²", "Selective deposition: Hf(NMe₂)₄ [tetrakis(dimethylamido)hafnium], after AcOH [acetic acid], on two surfaces. The first is bare W(110), and the second is each member in turn"], "method": "Plane-wave PAW DFT, on periodic slabs. Learned potentials quenched any glass and proposed the poses and paths, and r²SCAN+rVV10 refined the lowest, so it gives the structures, bond lengths and charges. The other functionals' energies are single points on those structures, with hybrids only where the slab has a gap. A lower pose or path may exist, and only a few sorts of first reaction were searched. On a layer those were up to three sorts at what is left of the surface, and one attack on the inhibitor.", "known_errors": "Such calculations failed our test of whether they predict a measured selectivity. A kinetic rule, which we fixed beforehand, turned their energies into a call of growth on one surface, on the other, or with no selectivity. It was right for 22 of 50 published cases (44%), where always saying “no selectivity” is right for 25. Of the 25 selective cases it got 6 and had 3 backwards, and it called 9 of the other 25 selective. Where all the functionals agreed it was right for 19 of 38. On 24 further cases it got 11, as does that same guess. This tests the slabs, the energies and that rule together, and says nothing of any one energy's accuracy. The simpler comparisons of rates that are given here weren't tested themselves, and neither they nor the methods' agreement should be read as a forecast of whether or where a film grows. Each surface is one small, ideal patch, which is taken to stay as it is. A rate is that of the most reactive site that was found, however scarce, so a face with few such sites can seem as reactive as one with many. Steps, grain boundaries, dirt, later reactions, the precursor's decomposition in the gas and the growth of nuclei are left out, so a ratio of first steps' rates isn't a film's selectivity. This method's transition states missed our check against measurements: r²SCAN+rVV10 put 18 of 19, mostly of small molecules on silicon and metals, lower against the gas than experiments do, and was off by 0.38 eV on average (76% of their mean size, or 3.7 decades in a rate at 250 °C), and rev-vdW-DF2 by 0.30 eV (59%). A second check judged r²SCAN+rVV10's mean errors by pass marks that we fixed beforehand. Its measurements are mostly of small molecules, and its desorptions mostly of weakly bound ones, near 200 K. The 55 free-energy barriers to desorption from metals were 22% off, mostly too high, which passes, but is no better than guessing one value for all (rev-vdW-DF2 was 30% off, mostly too low, and misses). Without Au and Ag r²SCAN+rVV10's error is 32%, which would miss. The 31 on bare oxides and graphite were 18% off, which passes (rev-vdW-DF2 was 29% off, and misses). The 20 prefactors of desorption were 1.5 decades off, mostly too high, which only just passes, but is no better than guessing one value for all. The 16 free-energy barriers to a first reaction on metals were 26% off, mostly too low, which misses (rev-vdW-DF2 was 26% off, mostly too low, and misses). The 14 free-energy barriers to a layer's decomposition on metals were 51% off, mostly too high, which misses, and is no better than guessing one value for all (rev-vdW-DF2 was 50% off, and misses). The worst was four times too high, in a perfect layer that left its fragments no free site, and 3 more layers gave no value. The 10 chances that a precursor reacts at a collision were 4.2 decades off, too high in 8, which misses, and is no better than guessing one value for all (rev-vdW-DF2 was 4.0 decades off, too high in 8, and misses). About half of those references are our estimates from the dose that saturates a face, whereas the calculation is for its best site. The 12 chances that H₂ or CH₄ reacts at a collision with a metal were 1.6 decades off, too high in 12, which passes (rev-vdW-DF2 was 1.0 decades off, too high in 10, and passes). The 43 full layers' densities were 27% off, which misses. On metals the outcome was right for 42 of 43 molecules that react on heating, and 18 of 27 that leave whole, which misses. Another 5 of its slowest cases hadn't ended. No rate was checked for a precursor of Mo, Ru or Hf, on a native oxide, or for any precursor on a layer. The Si₃N₄ slab isn't in its lowest form. The values here count from the slab as it was prepared, unless they say otherwise.", "definitions": "Energies are electronic ones, in eV, with no zero-point term. A binding energy, a top and a reaction energy count from the surface and the molecule apart, and are negative where they lie lower. A reaction's top is its highest saddle, or what stands in for one, and its products may lie higher still. Its barrier is that top above the whole molecule's bound state, as it's given. No barrier was searched between that state and the gas or a path's start, so the desorption barrier is taken as the binding's size. A reaction's values are those of the site where its path was followed, and its product may lie lower at another. A table of the fastest reaction's rates takes each method's own fastest at each temperature. But on a layer each reaction's way in from the gas was followed too, and gives the top where it's the harder step. A layer's loss counts from the intact layer, with any co-reactant apart. It's that of one of the better-held molecules, so a weaker one may go sooner, and the last ones later. A method that has no value for it is given r²SCAN+rVV10's in the fates. Those and the uptakes are a freshly dosed layer's, before any co-reactant. A star marks what is bound to the surface, and ·H a molecule or ligand that has taken up a hydrogen.", "rates": {"about": "Rates are by transition-state theory, from each named method's energies on r²SCAN+rVV10's structures, with a value for each temperature. The spread is the range of the methods' logarithms. rev-vdW-DF2 and optB88-vdW are close kin, so their agreement shows little. Gases are ideal, with their translation, rigid rotation, symmetry number and spin. Calculated vibrations are r²SCAN+rVV10's harmonic ones, of the whole molecule and of the surface's light atoms that it engages. A small imaginary one counts as real, and any under 50 cm⁻¹ is raised to that. Estimated vibrations come from a rule of ours, which turns a gas's rigid motions into soft vibrations and is fitted to calculated ones, so their prefactors are only typical ones. On 919 calculated states, most of them outside that fit, it misses the free energy's thermal part by 12% on average (about 13-fold in a rate at 280 °C), and by far more with bulky ligands, so it's shifted to match a like calculated state where there is one. For a bulky precursor that is bonded or reacting on an insulator's layer, that shift instead comes from fits of ours to how tightly its structure is held, made on about 4,000 calculated states. With each face left out in turn, they miss those states' thermal part by 5% on average (about threefold in a rate at 250 °C). They're less sure in the most crowded states, and at a top that is no saddle. On a conductor's layer the same fits are used, and are less sure, since they were made on insulators. They're corrected there by half of their mean miss on the clean face, for that precursor or else for others. Every site is taken to cover 0.2 nm², to match the calculated one, to ignore its neighbours and to trap each molecule that strikes it while it's empty. Desorption follows from that by detailed balance. “At once” marks a constant over kT/h, about 10¹³ s⁻¹, where this theory fails and no spread is given. A reaction's rate is how fast an unreacted site is converted for good, if that were its only reaction. A product can fall back until its by-product leaves, or until a further step uses it up, which is assumed to take a second. Only the time that a site spends unreacted is counted, so a rate can exceed that step's. A layer's group that leaves as a molecule counts as lost only once it's in the gas. An H atom that splits off an arriving molecule on a metal is assumed not to return. The rate includes the wait for a molecule, so it can't exceed the collisions, and methods that all reach that limit may still differ on the barrier. Tunnelling, other conformers and a weakly bound molecule's free gliding are left out, so the spread isn't the whole error. These are single steps on an ideal face, and not rates of growth.", "celsius": [150, 250, 350], "pressures_Pa": {"precursor": 10, "inhibitor": 100, "co-reactant": 100}}, "surfaces": {"W(110)": {"is": "bare W(110)", "work_function_eV": {"r²SCAN+rVV10": 4.99}}, "Si₃N₄": {"is": "amorphous Si₃N₄ with 4.3 NH₂ and 4.3 NH per nm²", "note": "This is one patch of 1.2 nm² of one glass, whose sites differ from each other and from other patches'. Its top has tetrahedra that share an edge, which may be unusually reactive.", "slab's_band_edges_from_the_vacuum_eV": {"r²SCAN+rVV10": {"highest_filled": -4.53, "lowest_empty": -0.76}, "HSE06-D3(BJ)": {"highest_filled": -5.15, "lowest_empty": -0.75}}}}, "precursor_on_the_clean_surfaces": {"W(110)": {"whole_molecule": {"held_by": "3 bonds between its Hf and the face's W and 3 bonds between its N and the face's W", "shortest_distances_Å": {"its Hf to the face's W": 2.97, "its N to the face's W": 2.3}, "its_most_stretched_bond": "Hf–N, by 7%", "bader_charge_of_the_bound_molecule_e": -0.37, "binding_energy_eV": {"r²SCAN+rVV10": -4.02, "rev-vdW-DF2": -3.41, "optB88-vdW": -3.36, "spread": "0.66 eV (16%)"}, "vibrations": "calculated", "desorption": {"log10_prefactor_per_second_at_250_C": 23.8, "log10_rate_constant_per_second": {"r²SCAN+rVV10": [-23.7, -14.6, -8.5], "rev-vdW-DF2": [-16.6, -8.8, -3.6], "optB88-vdW": [-15.9, -8.3, -3.2], "spread": [7.8, 6.3, 5.3]}}}, "fastest_reaction_by_r²SCAN+rVV10_at_250_C": {"equation": "Hf(NMe₂)₄ → C₈H₂₃HfN₄* + H*, by C–H scission", "sort": "scission of one of its C–H bonds", "lengths_at_its_top_Å": {"C–H, parting": 1.48}, "bader_charge_of_the_gas's_atoms_at_its_end_e": -1.24, "barrier_eV": {"r²SCAN+rVV10": 0.4, "rev-vdW-DF2": 0.37, "optB88-vdW": 0.44, "spread": "0.07 eV (18%)"}, "top_eV": {"r²SCAN+rVV10": -3.62, "rev-vdW-DF2": -3.04, "optB88-vdW": -2.92, "spread": "0.70 eV (19%)"}, "reaction_energy_eV": {"r²SCAN+rVV10": -4.89, "rev-vdW-DF2": -4.13, "optB88-vdW": -3.96, "spread": "0.93 eV (19%)"}, "vibrations": "calculated", "log10_prefactor_per_second_at_250_C": 13.2}, "log10_rate_of_the_fastest_reaction_per_site_per_second": {"r²SCAN+rVV10": [4.1, 4.1, 4.0], "rev-vdW-DF2": [4.1, 4.1, 4.0], "optB88-vdW": [4.1, 4.1, 4.0], "spread": [0.0, 0.0, 0.0]}, "other_reactions": [{"equation": "Hf(NMe₂)₄ → Hf(NMe₂)₃* + NMe₂*", "doubts": ["Some of these results are doubtful; see the notes after them."], "r²SCAN+rVV10": {"reaction_energy_eV": -4.24}, "notes_on_the_results": {"doubts": ["At 250 °C its product mostly falls back.", "One of its bonds parts where no saddle was located, so its saddle is that of another stage."]}}]}, "Si₃N₄": {"cell": "1.16 nm², 105 atoms before the gas, 1×1 k-points and 510 eV", "doubts": ["Some of these results are doubtful; see the notes after them."], "whole_molecule": {"held_by": "1 bond between its N and the face's Si and 2 bonds between its Hf and the face's N", "shortest_distances_Å": {"its N to the face's Si": 1.94, "its Hf to the face's N": 2.43}, "its_most_stretched_bond": "Hf–N, by 20%", "bader_charge_of_the_bound_molecule_e": -0.08, "binding_energy_eV": {"r²SCAN+rVV10": -1.25, "rev-vdW-DF2": -0.98, "optB88-vdW": -1.29, "HSE06-D3(BJ)": -1.34, "ωB97M-V": -1.46, "spread": "0.48 eV (38%)"}, "vibrations": "calculated", "desorption": {"log10_prefactor_per_second_at_250_C": 23.6, "log10_rate_constant_per_second": {"r²SCAN+rVV10": [10.5, 13.0, "at once"], "rev-vdW-DF2": ["at once", "at once", "at once"], "optB88-vdW": [9.9, 12.6, "at once"], "HSE06-D3(BJ)": [9.3, 12.1, "at once"], "ωB97M-V": [7.9, 10.9, 13.0]}}}, "fastest_reaction_by_r²SCAN+rVV10_at_250_C": {"equation": "N–H* + Hf(NMe₂)₄ → N–Hf(NMe₂)₃* + HNMe₂", "doubts": ["Some of these results are doubtful; see the notes after them."], "sort": "exchange of its NMe₂ with the face's N–H", "lengths_at_its_top_Å": {"N–H, parting": 1.32, "H–N, forming": 1.27, "Hf–N, forming": 2.56}, "barrier_eV": {"r²SCAN+rVV10": 0.34, "rev-vdW-DF2": 0.35, "optB88-vdW": 0.35, "HSE06-D3(BJ)": 0.41, "ωB97M-V": 0.47, "spread": "0.13 eV (38%)"}, "top_eV": {"r²SCAN+rVV10": -0.91, "rev-vdW-DF2": -0.63, "optB88-vdW": -0.94, "HSE06-D3(BJ)": -0.93}, "reaction_energy_with_the_by_product_in_the_gas_eV": {"r²SCAN+rVV10": -0.33, "rev-vdW-DF2": -0.21, "optB88-vdW": -0.4, "HSE06-D3(BJ)": -0.52, "ωB97M-V": -0.39, "spread": "0.31 eV (94%)"}, "the_same_with_the_product_settled_to_a_lower_form_which_the_rates_do_not_use_eV": {"r²SCAN+rVV10": -1.11, "rev-vdW-DF2": -0.92, "optB88-vdW": -1.14, "HSE06-D3(BJ)": -1.28, "ωB97M-V": -1.27, "spread": "0.36 eV (32%)"}, "desorption_barrier_of_the_by_product_eV": {"r²SCAN+rVV10": 0.65, "rev-vdW-DF2": 0.51, "optB88-vdW": 0.64, "HSE06-D3(BJ)": 0.53, "ωB97M-V": 0.73, "spread": "0.22 eV (34%)"}, "vibrations": "calculated", "log10_prefactor_per_second_at_250_C": 13.1, "notes_on_the_results": {"doubts": ["A neighbouring proton served, and at the path's end its group hasn't got the reacting group's own in return.", "On its path the molecule comes near its periodic image, so the values include that contact."]}}, "log10_rate_of_the_fastest_reaction_per_site_per_second": {"r²SCAN+rVV10": [3.3, 1.8, 0.5], "rev-vdW-DF2": [0.6, -0.8, -1.7], "optB88-vdW": [3.8, 2.1, 0.8], "HSE06-D3(BJ)": [3.8, 2.1, 0.7], "ωB97M-V": [3.9, 2.6, 1.1], "spread": [3.3, 3.4, 2.8]}, "other_reactions": [{"equation": "Hf(NMe₂)₄ → HfC₈H₂₄N₄*, with new covalent bonds, with further changes of bonds", "doubts": ["Some of these results are doubtful; see the notes after them."], "r²SCAN+rVV10": {"reaction_energy_eV": -2.14}, "notes_on_the_results": {"doubts": ["Bonds other than its own changed too, and the energies include that.", "Its reaction energy is that of a lower form of the product, to which no way was calculated."]}}], "notes_on_the_results": {"doubts": ["The bound molecule has a bond far longer than in the gas (Hf–N, by 20%), so it's only loosely called whole."]}}}, "inhibitor_on_the_clean_surfaces": {"W(110)": {"doubts": ["Some of these results are doubtful; see the notes after them."], "whole_molecule": {"held_by": "1 bond between its C and the face's W and 3 bonds between its O and the face's W", "shortest_distances_Å": {"its C to the face's W": 2.2, "its O to the face's W": 2.11}, "its_most_stretched_bond": "C–O, by 21%", "bader_charge_of_the_bound_molecule_e": -1.06, "binding_energy_eV": {"r²SCAN+rVV10": -2.12, "rev-vdW-DF2": -1.82, "optB88-vdW": -1.83, "spread": "0.30 eV (14%)"}, "vibrations": "calculated", "desorption": {"log10_prefactor_per_second_at_250_C": 18.9, "log10_rate_constant_per_second": {"r²SCAN+rVV10": [-5.9, -1.2, 2.0], "rev-vdW-DF2": [-2.4, 1.7, 4.5], "optB88-vdW": [-2.5, 1.6, 4.4], "spread": [3.5, 2.9, 2.5]}}}, "fastest_reaction_by_r²SCAN+rVV10_at_250_C": {"equation": "AcOH → OAc* + H*, by O–H scission", "sort": "scission of its O–H bond", "lengths_at_its_top_Å": {"O–H, parting": 1.28}, "bader_charge_of_the_gas's_atoms_at_its_end_e": -1.18, "vibrations": "calculated and estimated", "log10_prefactor_per_second_at_250_C": 15.1}, "other_reactions": [{"equation": "AcOH → C₂H₃O₂* + H*, by C–H scission", "doubts": ["Some of these results are doubtful; see the notes after them."], "notes_on_the_results": {"doubts": ["Its reaction energy is that of a lower form of the product, to which no way was calculated."]}}], "notes_on_the_results": {"doubts": ["The bound molecule has a bond far longer than in the gas (C–O, by 21%), so it's only loosely called whole."]}}, "Si₃N₄": {"cell": "1.16 nm², 105 atoms before the gas, 1×1 k-points and 540 eV", "whole_molecule": {"held_by": "1 hydrogen bond between its H and the face's N and 2 hydrogen bonds between its O and the face's H", "shortest_distances_Å": {"its H to the face's N": 1.56, "its O to the face's H": 1.89}, "its_most_stretched_bond": "O–H, by 8%", "bader_charge_of_the_bound_molecule_e": -0.1, "binding_energy_eV": {"r²SCAN+rVV10": -1.02, "rev-vdW-DF2": -0.93, "optB88-vdW": -1.04, "HSE06-D3(BJ)": -1.05, "ωB97M-V": -0.95, "spread": "0.12 eV (12%)"}, "vibrations": "calculated", "desorption": {"log10_prefactor_per_second_at_250_C": 18.2, "log10_rate_constant_per_second": {"r²SCAN+rVV10": [6.9, 9.0, 10.5], "rev-vdW-DF2": [7.9, 9.9, 11.2], "optB88-vdW": [6.6, 8.9, 10.3], "HSE06-D3(BJ)": [6.5, 8.8, 10.3], "ωB97M-V": [7.8, 9.8, 11.1], "spread": [1.4, 1.1, 0.9]}}}, "fastest_reaction_by_r²SCAN+rVV10_at_250_C": {"equation": "NH₂* + AcOH → OAc* + NH₃", "doubts": ["Some of these results are doubtful; see the notes after them."], "sort": "condensation of its O–H with the face's N–H group", "lengths_at_its_top_Å": {"O–H, parting": 1.55, "H–N, forming": 1.07, "Si–O, forming": 2.17}, "reaction_energy_with_the_by_product_in_the_gas_eV": {"r²SCAN+rVV10": -0.68, "rev-vdW-DF2": -0.58, "optB88-vdW": -0.68, "HSE06-D3(BJ)": -0.63, "ωB97M-V": -0.69, "spread": "0.11 eV (16%)"}, "desorption_barrier_of_the_by_product_eV": {"r²SCAN+rVV10": 0.33, "rev-vdW-DF2": 0.28, "optB88-vdW": 0.34, "HSE06-D3(BJ)": 0.29, "ωB97M-V": 0.34, "spread": "0.06 eV (18%)"}, "vibrations": "calculated and estimated", "log10_prefactor_per_second_at_250_C": 13.3, "notes_on_the_results": {"doubts": ["Its top has no imaginary vibration among the atoms that were moved, so it's very flat, or needs more of the face to move."]}}, "other_reactions": [{"equation": "AcOH → OAc* + H*, by O–H scission, opening one of the face's Si–N bonds", "notes_on_the_results": {"doubts": ["At 250 °C its product mostly falls back."]}}]}}, "inhibitor_layers": {"W(110)": {"molecules_in_the_cell": 11, "molecules_per_nm2": 7.4, "height_Å": 4.7, "bonds_to_the_face": {"O–W": {"for_each_molecule": 1.9, "mean_Å": 2.08}}, "share_of_the_face_hidden_from_above": 0.98, "widest_opening_from_above_Å": 0.5, "widest_opening_with_one_missing_Å": 0.9, "energy_of_adding_the_first_eV": {"r²SCAN+rVV10": -2.27, "rev-vdW-DF2": -2.1, "optB88-vdW": -2.2, "spread": "0.17 eV (7%)"}, "loss_by_heat": {"equation": "C₂H₃O₂* → C₂H₃O* + O*", "doubts": ["An acid's layer on a metal may also decompose by C–H scission, which wasn't searched, and so may go far sooner than this.", "Some of these results are doubtful; see the notes after them."], "top_eV": {"r²SCAN+rVV10": 2.2, "rev-vdW-DF2": 2.13, "optB88-vdW": 2.17, "spread": "0.07 eV (3%)"}, "reaction_energy_eV": {"r²SCAN+rVV10": 2.0, "rev-vdW-DF2": 1.94, "optB88-vdW": 1.96, "spread": "0.06 eV (3%)"}, "vibrations": "calculated and estimated", "log10_rate_of_crossing_its_top_per_molecule_per_second": {"r²SCAN+rVV10": [-12.4, -7.5, -4.1], "rev-vdW-DF2": [-11.5, -6.8, -3.5], "optB88-vdW": [-12.0, -7.2, -3.9], "spread": [0.9, 0.7, 0.6]}, "notes_on_the_results": {"doubts": ["By r²SCAN+rVV10 at 250 °C its product mostly falls back, so its rate of crossing is an upper limit on its decomposing by this path.", "In C₂H₃O₂* → C₂H₃O* + O* nothing was followed to the gas. Its products lie where the path ended, which may be far above their lowest places. So the molecule may decompose nearly as fast as it crosses that top.", "The layer is crowded, in that its weakest molecule gains 1.5 eV less than a lone one in r²SCAN+rVV10. Any one molecule's loss can relieve that, so a fast loss may only thin the layer."]}}, "loss_by_H₂O": {"equation": "C₂H₃O₂* + H₂O → AcOH + OH*", "doubts": ["Some of these results are doubtful; see the notes after them."], "top_eV": {"r²SCAN+rVV10": 1.99, "rev-vdW-DF2": 2.13, "optB88-vdW": 2.13, "spread": "0.14 eV (7%)"}, "reaction_energy_with_the_by_product_in_the_gas_eV": {"r²SCAN+rVV10": 1.15, "optB88-vdW": 1.14}, "the_same_with_the_product_settled_to_a_lower_form_which_the_rates_do_not_use_eV": {"r²SCAN+rVV10": 0.74, "rev-vdW-DF2": 0.55, "optB88-vdW": 0.64, "spread": "0.19 eV (26%)"}, "vibrations": "calculated", "log10_rate_per_molecule_per_second": {"r²SCAN+rVV10": [-23.5, -18.8, -15.6], "rev-vdW-DF2": [-25.2, -20.2, -16.8], "optB88-vdW": [-25.2, -20.1, -16.7], "spread": [1.7, 1.4, 1.2]}, "notes_on_the_results": {"doubts": ["Its saddle is DFT's version of a proposed path's top, and wasn't joined to the reactants and the product, so a higher one may lie on the way.", "The layer is crowded, in that its weakest molecule gains 1.5 eV less than a lone one in r²SCAN+rVV10. Any one molecule's loss can relieve that, so a fast loss may only thin the layer."]}}}, "Si₃N₄": {"form": "a layer of C₂H₃O₂ from AcOH, held by O–Si bonds, in place of some of the face's NH₂ (AcOH + NH₂* → C₂H₃O₂* + NH₃)", "molecules_in_the_cell": 5, "molecules_per_nm2": 4.3, "height_Å": 2.9, "bonds_to_the_face": {"O–Si": {"for_each_molecule": 1.0, "mean_Å": 1.67}}, "hydrogen_bonds": {"the face's N–H to its O": {"for_each_molecule": 0.6, "mean_Å": 2.16}}, "share_of_the_face_hidden_from_above": 0.73, "widest_opening_from_above_Å": 3.4, "widest_opening_with_one_missing_Å": 3.4, "face's_protons_left_in_the_cell": {"N–H": 5}, "energy_of_adding_the_first_eV": {"r²SCAN+rVV10": -0.74, "rev-vdW-DF2": -0.68, "optB88-vdW": -0.79, "HSE06-D3(BJ)": -0.7, "ωB97M-V": -0.77, "spread": "0.11 eV (15%)"}, "loss_by_heat": {"equation": "C₂H₃O₂* + H* → AcOH", "doubts": ["Some of these results are doubtful; see the notes after them."], "top_eV": {"r²SCAN+rVV10": 2.13, "rev-vdW-DF2": 2.08, "optB88-vdW": 2.16, "HSE06-D3(BJ)": 2.16, "ωB97M-V": 2.2, "spread": "0.12 eV (6%)"}, "note": "In r²SCAN+rVV10 its top is crossed far faster than this, and the rate is set by the escape of what leaves.", "reaction_energy_with_the_by_product_adsorbed_eV": {"r²SCAN+rVV10": 1.95, "rev-vdW-DF2": 1.85, "optB88-vdW": 1.94, "HSE06-D3(BJ)": 1.97, "ωB97M-V": 2.05, "spread": "0.20 eV (10%)"}, "reaction_energy_with_the_by_product_in_the_gas_eV": {"r²SCAN+rVV10": 4.13, "rev-vdW-DF2": 3.84, "optB88-vdW": 4.05, "HSE06-D3(BJ)": 4.16, "ωB97M-V": 4.24, "spread": "0.40 eV (10%)"}, "vibrations": "calculated", "log10_rate_per_molecule_per_second": {"r²SCAN+rVV10": [-30.1, -20.9, -14.6], "rev-vdW-DF2": [-26.7, -18.1, -12.3], "optB88-vdW": [-29.2, -20.1, -14.0], "HSE06-D3(BJ)": [-30.4, -21.1, -14.9], "ωB97M-V": [-31.4, -21.9, -15.5], "spread": [4.7, 3.8, 3.2]}, "notes_on_the_results": {"doubts": ["One of its bonds parts where no saddle was located, so its saddle is that of another stage.", "Its saddle is very loose, or another motion's.", "The layer is crowded, in that its weakest molecule gains 0.3 eV less than a lone one in r²SCAN+rVV10. Any one molecule's loss can relieve that, so a fast loss may only thin the layer."]}}, "loss_by_H₂O": {"equation": "C₂H₃O₂* + H₂O → AcOH + OH*", "doubts": ["Some of these results are doubtful; see the notes after them."], "top_eV": {"r²SCAN+rVV10": 0.27, "rev-vdW-DF2": 0.32, "optB88-vdW": 0.28, "HSE06-D3(BJ)": 0.41, "ωB97M-V": 0.33, "spread": "0.14 eV (52%)"}, "reaction_energy_with_the_by_product_in_the_gas_eV": {"r²SCAN+rVV10": -0.06, "rev-vdW-DF2": -0.08, "optB88-vdW": 0.02, "HSE06-D3(BJ)": -0.05, "ωB97M-V": 0.03, "spread": "0.11 eV"}, "vibrations": "calculated", "log10_rate_per_molecule_per_second": {"r²SCAN+rVV10": [-3.3, -2.5, -2.0], "rev-vdW-DF2": [-3.9, -3.0, -2.4], "optB88-vdW": [-3.5, -2.7, -2.1], "HSE06-D3(BJ)": [-5.0, -3.9, -3.1], "ωB97M-V": [-4.0, -3.1, -2.5], "spread": [1.7, 1.4, 1.1]}, "notes_on_the_results": {"doubts": ["One of its bonds parts where no saddle was located, so its saddle is that of another stage.", "The layer is crowded, in that its weakest molecule gains 0.3 eV less than a lone one in r²SCAN+rVV10. Any one molecule's loss can relieve that, so a fast loss may only thin the layer."]}}}}, "precursor_on_a_full_layer": {"W(110)": {"cell": "1.48 nm², with 161 atoms in the slab and its layer, 2×2 k-points and a cutoff of 540 eV", "whole_molecule": {"held_by": "no bond or hydrogen bond, going by distances", "shortest_distances_Å": {"its H to an inhibitor's O": 2.4}, "height_of_its_Hf_above_the_undisturbed_layer's_highest_heavy_atom_Å": 4.4, "bader_charge_of_the_bound_molecule_e": 0.0, "binding_energy_eV": {"r²SCAN+rVV10": -0.6, "rev-vdW-DF2": -0.51, "optB88-vdW": -0.77, "spread": "0.26 eV (43%)"}, "vibrations": "estimated", "desorption": {"log10_rate_constant_per_second": {"r²SCAN+rVV10": ["at once", "at once", "at once"], "rev-vdW-DF2": ["at once", "at once", "at once"], "optB88-vdW": [11.2, 12.7, "at once"]}}}, "fastest_reaction_by_r²SCAN+rVV10_at_250_C": {"equation": "Hf(NMe₂)₄ → C₈H₂₃HfN₄* + H*, by C–H scission", "doubts": ["Some of these results are doubtful; see the notes after them."], "sort": "scission of one of its C–H bonds", "lengths_at_its_top_Å": {"C–H, parting": 1.61}, "barrier_eV": {"r²SCAN+rVV10": 2.64, "rev-vdW-DF2": 2.95, "optB88-vdW": 2.86, "spread": "0.31 eV (12%)"}, "top_eV": {"r²SCAN+rVV10": 2.03, "rev-vdW-DF2": 2.45, "optB88-vdW": 2.09, "spread": "0.42 eV (21%)"}, "reaction_energy_eV": {"r²SCAN+rVV10": 0.89, "rev-vdW-DF2": 1.27, "optB88-vdW": 0.88, "spread": "0.39 eV (44%)"}, "vibrations": "estimated", "log10_prefactor_per_second_at_250_C": 9.1, "notes_on_the_results": {"doubts": ["The search moved inhibitors by up to 2.5 Å across the face, and the energies include that. No barrier to those moves was calculated, so the layer may block more than this shows."]}}, "log10_rate_of_the_fastest_reaction_per_site_per_second": {"r²SCAN+rVV10": [-29.0, -24.7, -21.7], "rev-vdW-DF2": [-34.0, -28.7, -25.0], "optB88-vdW": [-29.7, -25.3, -22.2], "spread": [5.0, 4.0, 3.3]}}, "Si₃N₄": {"cell": "1.16 nm², with 125 atoms in the slab and its layer, 1×1 k-points and a cutoff of 540 eV", "not_searched": ["The clean face's reaction Hf(NMe₂)₄ → HfC₈H₂₄N₄*, with new covalent bonds, with further changes of bonds wasn't searched here."], "whole_molecule": {"held_by": "no bond or hydrogen bond, going by distances", "shortest_distances_Å": {"its Hf to an inhibitor's C": 3.76}, "height_of_its_Hf_above_the_undisturbed_layer's_highest_heavy_atom_Å": 2.0, "bader_charge_of_the_bound_molecule_e": 0.03, "binding_energy_eV": {"r²SCAN+rVV10": -0.87, "rev-vdW-DF2": -0.7, "optB88-vdW": -1.09, "HSE06-D3(BJ)": -0.83, "ωB97M-V": -0.98, "spread": "0.39 eV (45%)"}, "vibrations": "estimated", "desorption": {"log10_prefactor_per_second_at_250_C": 19.1, "log10_rate_constant_per_second": {"r²SCAN+rVV10": [10.0, 11.8, 12.9], "rev-vdW-DF2": [12.1, "at once", "at once"], "optB88-vdW": [7.4, 9.6, 11.2], "HSE06-D3(BJ)": [10.6, 12.2, "at once"], "ωB97M-V": [8.7, 10.7, 12.1], "spread": [4.7, null, null]}}}, "fastest_reaction_by_r²SCAN+rVV10_at_250_C": {"equation": "N–H* + Hf(NMe₂)₄ → N–Hf(NMe₂)₃* + HNMe₂", "sort": "exchange of its NMe₂ with the face's N–H", "lengths_at_its_top_Å": {"N–H, parting": 1.89, "H–N, forming": 1.04, "Hf–N, forming": 3.38}, "barrier_eV": {"r²SCAN+rVV10": 1.31, "rev-vdW-DF2": 1.39, "optB88-vdW": 1.33, "HSE06-D3(BJ)": 1.39, "ωB97M-V": 1.24, "spread": "0.15 eV (11%)"}, "top_eV": {"r²SCAN+rVV10": 0.44, "rev-vdW-DF2": 0.7, "optB88-vdW": 0.24, "HSE06-D3(BJ)": 0.57, "ωB97M-V": 0.26, "spread": "0.46 eV (105%)"}, "reaction_energy_with_the_by_product_in_the_gas_eV": {"r²SCAN+rVV10": -0.22, "rev-vdW-DF2": 0.06, "optB88-vdW": -0.29, "HSE06-D3(BJ)": -0.2, "ωB97M-V": -0.41, "spread": "0.47 eV (214%)"}, "desorption_barrier_of_the_by_product_eV": "The products lie under 0.1 eV higher apart than where the path ended, which may be a strained state.", "vibrations": "calculated and estimated", "log10_prefactor_per_second_at_250_C": 9.1}, "log10_rate_of_the_fastest_reaction_per_site_per_second": {"r²SCAN+rVV10": [-13.3, -11.9, -11.0], "rev-vdW-DF2": [-16.4, -14.4, -13.1], "optB88-vdW": [-11.0, -10.0, -9.4], "HSE06-D3(BJ)": [-14.8, -13.2, -12.0], "ωB97M-V": [-11.2, -10.2, -9.6], "spread": [5.4, 4.4, 3.7]}, "other_reactions": [{"equation": "[C₂H₃O₂]* + Hf(NMe₂)₄ → NMe₂* + [C₂H₃O₂]Hf(NMe₂)₃, where the inhibitor's group is in square brackets", "doubts": ["Some of these results are doubtful; see the notes after them."], "r²SCAN+rVV10": {"reaction_energy_with_the_by_product_in_the_gas_eV": -0.65}, "notes_on_the_results": {"doubts": ["Its saddle wasn't followed down to the reactants and the products.", "Its saddle is so flat that the precursor's and the reacting atoms' vibrations show no unstable mode, so it may be only a shoulder.", "Other bonds changed too, or an inhibitor was pushed up, and the energies include that."]}}]}}, "precursor_on_a_layer_with_one_molecule_missing": {"W(110)": {"cell": "1.48 nm², with 154 atoms in the slab and its layer, 2×2 k-points and a cutoff of 540 eV", "whole_molecule": {"held_by": "no bond or hydrogen bond, going by distances", "shortest_distances_Å": {"its H to an inhibitor's H": 2.16}, "height_of_its_Hf_above_the_undisturbed_layer's_highest_heavy_atom_Å": 4.2, "bader_charge_of_the_bound_molecule_e": 0.01, "binding_energy_eV": {"r²SCAN+rVV10": -0.54, "rev-vdW-DF2": -0.44, "optB88-vdW": -0.7, "spread": "0.26 eV (48%)"}, "vibrations": "estimated", "desorption": {"log10_rate_constant_per_second": {"r²SCAN+rVV10": ["at once", "at once", "at once"], "rev-vdW-DF2": ["at once", "at once", "at once"], "optB88-vdW": [12.0, "at once", "at once"]}}}, "fastest_reaction_by_r²SCAN+rVV10_at_250_C": {"equation": "Hf(NMe₂)₄ → C₈H₂₃HfN₄* + H*, by C–H scission", "doubts": ["Some of these results are doubtful; see the notes after them."], "sort": "scission of one of its C–H bonds", "lengths_at_its_top_Å": {"C–H, parting": 1.98}, "barrier_eV": {"r²SCAN+rVV10": 2.2, "rev-vdW-DF2": 2.34, "optB88-vdW": 2.26, "spread": "0.14 eV (6%)"}, "reaction_energy_eV": {"r²SCAN+rVV10": 0.87, "rev-vdW-DF2": 1.29, "optB88-vdW": 0.98, "spread": "0.42 eV (48%)"}, "vibrations": "estimated", "log10_prefactor_per_second_at_250_C": 10.9, "notes_on_the_results": {"doubts": ["By r²SCAN+rVV10 at 250 °C its H could return within a second, so its rate holds only if that H is carried off.", "Its product has a HfC₈H₂₃N₄ with no bond to the face or the layer. Whether that would stay wasn't calculated."]}}, "log10_rate_of_the_fastest_reaction_per_site_per_second": {"r²SCAN+rVV10": [-22.9, -19.4, -17.0], "rev-vdW-DF2": [-25.7, -21.7, -18.9], "optB88-vdW": [-21.7, -18.4, -16.1], "spread": [4.0, 3.3, 2.8]}}, "Si₃N₄": {"cell": "1.16 nm², with 121 atoms in the slab and its layer, 1×1 k-points and a cutoff of 540 eV", "not_searched": ["The clean face's reaction Hf(NMe₂)₄ → HfC₈H₂₄N₄*, with new covalent bonds, with further changes of bonds wasn't searched here."], "whole_molecule": {"held_by": "bonding of its Hf to an inhibitor's O", "shortest_distances_Å": {"its Hf to an inhibitor's O": 2.36}, "height_of_its_Hf_above_the_undisturbed_layer's_highest_heavy_atom_Å": 1.8, "bader_charge_of_the_bound_molecule_e": 0.02, "binding_energy_eV": {"r²SCAN+rVV10": -1.15, "rev-vdW-DF2": -0.94, "optB88-vdW": -1.29, "HSE06-D3(BJ)": -1.07, "ωB97M-V": -1.25, "spread": "0.35 eV (30%)"}, "vibrations": "estimated", "desorption": {"log10_prefactor_per_second_at_250_C": 20.8, "log10_rate_constant_per_second": {"r²SCAN+rVV10": [8.2, 10.7, 12.3], "rev-vdW-DF2": [10.7, 12.7, "at once"], "optB88-vdW": [6.6, 9.3, 11.1], "HSE06-D3(BJ)": [9.2, 11.4, 12.9], "ωB97M-V": [7.1, 9.7, 11.5], "spread": [4.1, 3.4, null]}}}, "fastest_reaction_by_r²SCAN+rVV10_at_250_C": {"equation": "N–H* + Hf(NMe₂)₄ → N–Hf(NMe₂)₃* + HNMe₂", "sort": "exchange of its NMe₂ with the face's N–H", "lengths_at_its_top_Å": {"N–H, parting": 1.26, "H–N, forming": 1.38, "Hf–N, forming": 2.79}, "barrier_eV": {"r²SCAN+rVV10": 1.21, "rev-vdW-DF2": 1.3, "optB88-vdW": 1.2, "HSE06-D3(BJ)": 1.3, "ωB97M-V": 1.27, "spread": "0.10 eV (8%)"}, "reaction_energy_with_the_by_product_in_the_gas_eV": {"r²SCAN+rVV10": -0.85, "rev-vdW-DF2": -0.62, "optB88-vdW": -0.97, "HSE06-D3(BJ)": -0.92, "ωB97M-V": -1.01, "spread": "0.39 eV (46%)"}, "desorption_barrier_of_the_by_product_eV": {"r²SCAN+rVV10": 0.22, "rev-vdW-DF2": 0.02, "optB88-vdW": 0.17, "HSE06-D3(BJ)": 0.01, "ωB97M-V": 0.35, "spread": "0.34 eV (155%)"}, "vibrations": "calculated and estimated", "log10_prefactor_per_second_at_250_C": 12.1}, "log10_rate_of_the_fastest_reaction_per_site_per_second": {"r²SCAN+rVV10": [-5.6, -5.5, -5.4], "rev-vdW-DF2": [-9.2, -8.4, -7.8], "optB88-vdW": [-3.9, -4.1, -4.2], "HSE06-D3(BJ)": [-7.7, -7.2, -6.8], "ωB97M-V": [-5.2, -5.2, -5.1], "spread": [5.3, 4.3, 3.6]}}}, "comparison": {"about": "These are calculated steps on ideal slabs, and no forecast of whether or where a film grows, even where the methods agree. A rule that we built on such steps called 22 of 50 published cases of selective deposition rightly (44%), where always saying “no selectivity” gets 25. What follows comes from the same states as the rates above. The precursor's uptake is how often an empty site gains it for at least a second. Where the bound molecule stays that long, every collision is assumed to count, less any that a calculated saddle before that state turns back. Otherwise it's the collisions times the chance of its likeliest reaction that leaves its central atom there. It has a range where a product can fall back or carry that atom off, or where the whole molecule, if it ignored its neighbours, would fill most sites but leaves within a second, as the further step that uses that state up takes a second or no time. Where r²SCAN+rVV10 has a by-product leave within that second, its calculated exit is the further step, and gives no range. By our own criterion the inhibitor stays where a lone molecule takes the layer's form within 100 s at 100 Pa, and then can't return to the gas within a second. A form that loses an H to a metal, or an acidic one to a bare metallic nitride's N or a metal's adsorbed O (whose hop to the metal is assumed), stays instead unless it's over 0.2 eV uphill in free energy, with that H adsorbed or gone as H₂ at 0.1 Pa, and always where we lack the H's energy. The layer is then taken to be complete, unless heat removes one of its molecules, or takes one over the top of a scission on a metal (other than a β hydrogen's), within a second, which may only thin it, and the precursor then has no rate. Nor has it where a form that wouldn't last crosses such a top, or loses one of two fragments other than H, sooner than it returns to the gas. Otherwise, where no form stays the surface is taken to be clean, though a few molecules may still break there, and where only another form does, whose layer wasn't calculated, the precursor has no rate. A layer is full by our own cut-off on what a further molecule gains, and a missing molecule's site is as it was before the inhibitor came. Further bonds, cross-links and reactions of a molecule's leftover ligands are left out, and only a few sorts of loss were searched. A form that has given off a by-product is assumed not to return, though on a hydroxylated oxide it might, by taking a neighbouring OH's proton.", "the_inhibitor's_fate": {"W(110)": {"note": "These leave out a possible way of decomposing, which wasn't searched.", "r²SCAN+rVV10": ["stays", "stays", "stays"], "rev-vdW-DF2": ["stays", "stays", "stays but may not fill its layer"], "optB88-vdW": ["stays", "stays", "stays"]}, "Si₃N₄": {"r²SCAN+rVV10": ["stays", "stays", "stays"], "rev-vdW-DF2": ["stays", "stays", "stays"], "optB88-vdW": ["stays", "stays", "stays"], "HSE06-D3(BJ)": ["stays", "stays", "stays"], "ωB97M-V": ["stays", "stays", "stays"]}}, "log10_of_the_precursor's_uptake_on_W(110)_over_that_on_Si₃N₄": {"without the inhibitor": {"r²SCAN+rVV10": [0.8, 2.3, 3.5], "rev-vdW-DF2": [3.5, 4.9, 5.8], "optB88-vdW": [0.3, 1.9, 3.3], "spread": [3.2, 3.0, 2.5]}}, "at_250_C": {"the inhibitor": "By r²SCAN+rVV10, on W(110) the inhibitor stays, and on Si₃N₄ it stays. On W(110) the layer may decompose far sooner than calculated, by a scission that wasn't searched. On Si₃N₄ H₂O removes a better-held molecule of the layer in very roughly 10^3 s (C₂H₃O₂* + H₂O → AcOH + OH*, -0.1 eV), which may only thin it, as it's crowded. What that leaves can differ from the calculated gap.", "without the inhibitor": "By r²SCAN+rVV10, on W(110) the precursor binds by 4.0 eV and stays, and is assumed to be taken up at every collision, which is an upper limit, as any barrier on its way in is left out. On Si₃N₄ the precursor is taken up by reacting (N–H* + Hf(NMe₂)₄ → N–Hf(NMe₂)₃* + HNMe₂), at about 10^2 s⁻¹. Its calculated uptake is at least tenfold faster on W(110) by all 3 methods. It's over 1 s⁻¹ on both by r²SCAN+rVV10 and optB88-vdW."}}}